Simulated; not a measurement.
{"formula": "ZnSnP2", "space_group": "P-4m2", "property": "lattice thermal conductivity", "of": {"temperature_K": 600}, "method": {"name": "the phonons' Boltzmann equation with three-phonon, four-phonon and isotope scattering, and wave-like tunnelling between branches, on forces from r²SCAN", "program": "The DFT code, phono3py 4.13 and FourPhonon 1.3, with our own scripts for the force constants", "known_error": "In our test of r²SCAN near 300 K on 44 crystals that are bonded in three dimensions, it lay typically 13% above single crystals' measured values and 50% above polycrystals', and one in ten was off by a factor of 2."}, "notes": ["The crystal is taken as perfectly ordered, and any mixing of its elements on one kind of site, as in a solid solution, would usually lower the conductivity, and greatly if their masses differ widely.", "The conductivity is a mean over directions, for the perfect lattice as it is at 0 K, whether or not that survives to this temperature.", "The force constants were fitted to the forces in 128 randomly displaced supercells, with Born charges found by perturbation theory with r²SCAN.", "The strongest bonds set the cubic forces' share, which says little of a loosely held atom.", "The carriers' medians are weighted by the heat that each mode carries, and that of the free path needn't be the product of the other two. These medians follow whichever modes still carry the heat, so more scattering can raise them.", "Branches are counted from the lowest at each wavevector.", "The phonons' mesh has 3,757 wavevectors, and a listed mode's share of the heat is that of all its equivalent wavevectors together. The modes nearest Γ also stand for the longer waves that the mesh misses, so their shares, and those of the lowest frequencies, depend on the mesh. The four-phonon rates are sampled at random, so the lifetime and share of a mode that is scattered mostly that way can be far off.", "The grains' walls are taken to scatter every phonon. The values by axis within one grain have the bulk crystal's tunnelling.", "Wavevectors q are in the reciprocal axes of the conventional cell.", "The values leave out spin–orbit coupling."], "values": {"conductivity_W_per_m_K": 21, "conductivity_by_axis_W_per_m_K": {"a": 22, "b": 22, "c": 19}, "isotopically_pure_conductivity_W_per_m_K": 22, "conductivity_in_100_nm_grains_W_per_m_K": 8.8, "conductivity_by_axis_within_one_100_nm_grain_W_per_m_K": {"a": 9.4, "b": 9.4, "c": 7.6}, "frequency_below_which_heat_is_carried_in_100_nm_grains_cm-1": {"50%": 75, "90%": 116}, "percent_of_heat_by_the_lowest_three_branches_in_100_nm_grains": 74, "lattice_thermal_diffusivity_mm2_per_s": 12, "isochoric_heat_capacity_MJ_per_m3_K": 1.78, "heat_carriers": {"median_free_path_nm": 190, "median_speed_km_per_s": 2.7, "median_lifetime_ps": 67, "percent_of_heat_capacity_that_carries_half_the_heat": 1.4}, "frequency_below_which_heat_is_carried_cm-1": {"50%": 56, "90%": 103}, "percent_of_heat_by_frequency_cm-1": {"0 to 20": 7, "20 to 40": 19, "40 to 60": 30, "60 to 80": 22, "80 to 100": 11, "100 to 120": 8, "over 120": 4}, "percent_of_heat_by_branch": {"1": 30, "2": 28, "3": 28, "4": 7, "5": 6, "6": 0, "7 to 12": 0}, "modes_that_carry_the_most_heat": [{"branch": 3, "at": "q = (1/17, 0, 1/13)", "equivalent_wavevectors": 8, "frequency_cm-1": 39, "speed_km_per_s": 5.7, "lifetime_ps": 120, "percent_of_heat": 2.8}, {"branch": 3, "at": "q = (1/17, 1/17, 1/13)", "equivalent_wavevectors": 8, "frequency_cm-1": 45, "speed_km_per_s": 5.1, "lifetime_ps": 140, "percent_of_heat": 2.5}, {"branch": 3, "at": "q = (1/17, 1/17, 0)", "equivalent_wavevectors": 4, "frequency_cm-1": 35, "speed_km_per_s": 5.0, "lifetime_ps": 230, "percent_of_heat": 2.2}, {"branch": 1, "at": "q = (1/17, 0, 1/13)", "equivalent_wavevectors": 8, "frequency_cm-1": 18, "speed_km_per_s": 2.6, "lifetime_ps": 370, "percent_of_heat": 1.9}, {"branch": 3, "at": "q = (0, 0, 1/13)", "equivalent_wavevectors": 2, "frequency_cm-1": 23, "speed_km_per_s": 4.9, "lifetime_ps": 320, "percent_of_heat": 1.6}, {"branch": 3, "at": "q = (1/17, 0, 2/13)", "equivalent_wavevectors": 8, "frequency_cm-1": 55, "speed_km_per_s": 5.2, "lifetime_ps": 96, "percent_of_heat": 1.5}, {"branch": 3, "at": "q = (2/17, 1/17, 0)", "equivalent_wavevectors": 8, "frequency_cm-1": 57, "speed_km_per_s": 5.0, "lifetime_ps": 100, "percent_of_heat": 1.5}, {"branch": 3, "at": "q = (2/17, 1/17, 1/13)", "equivalent_wavevectors": 16, "frequency_cm-1": 64, "speed_km_per_s": 5.1, "lifetime_ps": 49, "percent_of_heat": 1.4}], "heat_capacity_weighted_anharmonic_linewidth_percent_of_frequency": 1.0, "cubic_forces_at_classical_thermal_displacements_percent_of_harmonic": 23, "four_phonon_percent_of_heat_carrying_phonons_scattering": 30, "tunnelling_percent_of_conductivity": 0}, "structure": {"cell": {"a": 4.004, "c": 5.634}, "sites": [["Zn", "1a", 0, 0, 0], ["Sn", "1c", 0.5, 0.5, 0.5], ["P", "2g", 0, 0.5, 0.2269]], "relaxed_in": "r²SCAN", "starting_structure": "a calculated one from the Alexandria database"}, "ground_state": {"method": "r²SCAN", "program": "dft", "energy_above_hull_meV_per_atom": 0, "magnetic_order": "none"}, "notes_on_the_results": {"notes": ["The conductivity would be 51% higher without four-phonon scattering, and 2% lower in the relaxation-time approximation.", "Our own correction for the longest sound waves, which phono3py's mesh samples poorly, gives 8% of the conductivity.", "By the fitted force constants, the lowest optical mode at Γ is 85 cm⁻¹, moving the atoms mostly perpendicular to c, with 48% of its kinetic energy on Zn, 34% on Sn and 18% on P; and the lowest mode of the waves that double the cell, at R, is 60 cm⁻¹, moving the atoms mostly perpendicular to c, with 82% of its kinetic energy on Sn and 18% on P.", "A separate calculation of its harmonic spectrum, by frozen waves, found no imaginary mode at its own wavevectors.", "The remaining notes are on the crystal's structure and ground state.", "At its size, the gap in r²SCAN is typically 20 to 40% too narrow, by our tests, and can be under half the real one."]}, "run_times": {"this_property": ["Drawing of randomly displaced supercells: 1 s on 4 vCPUs (Intel Xeon).", "r²SCAN single point, 128 runs: from 8 s (16 atoms, 18 k-points) to 33 s (32 atoms, 12 k-points) on 4 vCPUs (AMD EPYC), summing to 35 min.", "r²SCAN single point, 4 runs (32 atoms, 3×3×3 k-mesh): 15 to 18 s each on 16 vCPUs (AMD EPYC), summing to 66 s.", "r²SCAN DFPT permittivity and Born charges with their ground state (4 atoms, 256 k-points, further k-points of its own for the field's response): 60 s on 4 vCPUs (AMD EPYC).", "phono3py and FourPhonon, phonon Boltzmann transport with three-phonon scattering and randomly sampled four-phonon processes, after a fit of force constants to given forces (4 atoms, 3,757 three-phonon q-points): 2.2 min on 16 vCPUs (Intel Xeon).", "Together these used 3.3 vCPU-hours."]}}